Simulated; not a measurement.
{"formula": "Sr2P2S6", "space_group": "P2_1/c", "property": "point defect", "of": {"defect": "Cl on S's site", "site": ["S", "4e", 0.3602, 0.5037, 0.2589]}, "method": {"name": "DD-RSH-CAM supercell at one k-point, with the atoms held where r²SCAN left them after a search in PBEsol, and corrected for its size", "program": "VASP 6.6.1, with our DFT code for the band gap and the permittivities, and pydefect 0.10.1 for the correction", "known_error": "Seventeen donors' levels were 0.19 eV from measured ones on average, but the six deeper than 0.1 eV were 0.4 off and the worst 1.7."}, "notes": ["Only the nearest neighbours are listed, so longer bonds may be left out.", "The remaining notes are on the crystal's structure and ground state.", "The gap in r²SCAN is typically 20 to 30% too narrow, by our tests."], "caution": "Some of these results are doubtful; see the notes after them.", "structure": {"cell": {"a": 6.717, "b": 7.632, "c": 11.436, "beta": 124.27}, "sites": [["Sr", "4e", 0.2092, 0.1132, 0.2493], ["P", "4e", 0.1285, 0.6071, 0.0655], ["S", "4e", 0.0894, 0.2025, 0.9415], ["S", "4e", 0.2794, 0.688, 0.9633], ["S", "4e", 0.3602, 0.5037, 0.2589]], "relaxed_in": "r²SCAN", "starting_structure": "a calculated one from the Materials Project"}, "values": {"host_band_gap_eV": 5.09, "stable_charges": null, "transition_levels": [{"charges": "+1/-1", "above_valence_band_eV": 2.6, "below_conduction_band_eV": 2.5}, {"charges": "-1/-3", "above_valence_band_eV": null, "below_conduction_band_eV": null}]}, "ground_state": {"method": "r²SCAN", "program": "our DFT code", "energy_above_hull_meV_per_atom": 0, "magnetic_order": "none"}, "notes_on_the_results": {"notes": ["Charges from +1 to −3 were calculated, in a supercell of 60 atoms whose images lie 10.2 Å apart. There, at one mean-value k-point, away from Γ, VASP relaxed 20 defect structures with PBEsol, and then, with r²SCAN, the best at each charge that the defect held. A relaxation stops, often at its first step in the second functional, once it is predicted to gain under 4 meV more in the first or 8 meV in the second, and that gain is counted. One that runs out of steps may have up to 50 meV left. The size correction (after Kumagai and Oba) uses a static permittivity of 7.9 to 8.9 by axis. Of three sites it is on the one that is lowest at a charge of +1, by 0.01 and 0.05 eV in PBEsol. Its other charges were started only there, and on another site its levels may differ.", "VASP then ran DD-RSH-CAM on five of the defect's structures and on the perfect cell, with the atoms held. Those are the states that were stable in r²SCAN or might become so, and the hybrid hasn't tested any other charge. The valence-band top is the perfect cell's highest level, moved by r²SCAN's step from its k-point to the true top, and the gap of 5.1 eV is DD-RSH-CAM's by our DFT code. DD-RSH-CAM's share of exact exchange falls from 100% at short range to 22% at long range, which is the inverse of the crystal's electronic permittivity, and is half way between at 0.4 Å.", "The study in r²SCAN has these doubts. At a charge of −3, but for the move of the conduction-band bottom to HSE06's, electrons are bound hardly more deeply than in the perfect crystal, if at all, and may lie on the host. So that charge isn't counted. Whether a charge more negative than −1 is stable isn't known, since that turns on an energy that this method can't give. The hybrid ran only on its structures, so a level beside a charge of −3 isn't settled here either.", "As the Fermi level rises through the gap, the defect's charge seems to go from +1 to −1, then −3. (+1/−1) lies 2.60 eV above the valence-band top and 2.50 eV below the conduction-band bottom. It takes more than one electron at once, but there the charge 0 lies 0.08 eV higher, so near that a negative U isn't shown. (−1/−3) isn't settled, and came out 4.28 eV above the valence-band top and 0.81 eV below the conduction-band bottom. It takes more than one electron at once (negative U), and there the charge −2 lies 0.37 eV higher.", "Counting from the valence-band top, the study from r²SCAN's energies, in HSE06's gap of 4.3 eV, has (+1/0) at 2.09 eV; (0/−1) at 2.14 eV; (−1/−3) at 3.75 eV. That puts (+1/0) 2.18 eV, (0/−1) 2.13 eV and (−1/−3) 0.53 eV below HSE06's conduction-band bottom. Not all of that study's levels are settled.", "At a charge of +1, it has 1 P at 2.13 Å, where S had 1 P at 2.02 Å. At a charge of −1, it has 2 Sr at 2.77 to 2.80 Å, 2 P at 2.94 to 3.22 Å and 1 S at 3.16 Å, where S had 1 P at 2.02 Å, and lies 1.1 Å off the site. At a charge of −3, it has 2 Sr at 2.75 to 2.79 Å, 2 P at 2.97 to 3.23 Å and 1 S at 3.19 Å, where S had 1 P at 2.02 Å, and lies 1.1 Å off the site, and 2 S atoms have moved 0.7 to 0.8 Å towards the defect's site."]}, "run_times": {"this_property": ["Our DFT code, r²SCAN DFPT permittivity and Born charges with their ground state (20 atoms, 24 k-points, further k-points of its own for the field's response): 15 s on 16 vCPUs (AMD EPYC).", "Our DFT code, RPA@r²SCAN dielectric matrix at one q-point with its ground state (20 atoms, 2 k-points, 2,021 empty bands, 150 eV screening cutoff): 84 s on 16 vCPUs (AMD EPYC).", "Our DFT code, DD-RSH-CAM single point (20 atoms, 12 k-points): 76 s on 16 vCPUs (AMD EPYC).", "Our DFT code, DD-RSH-CAM's screened stand-in single point with band energies (20 atoms, 12 k-points, bands at 1 k-point): 1.9 min on 16 vCPUs (AMD EPYC).", "Our DFT code, r²SCAN single point (20 atoms, 24 k-points): 18 s on 4 vCPUs (Intel Xeon Platinum 8259CL).", "Our DFT code, HSE06 single point with band energies (20 atoms, 12 k-points, bands at 1 k-point): 78 s on 16 vCPUs (AMD EPYC).", "Our DFT code, r²SCAN single point with band energies (20 atoms, 36 k-points, bands at 4 k-points): 17 s on 4 vCPUs (AMD EPYC).", "Our DFT code, r²SCAN DFPT Γ-point phonons, permittivity and Born charges with their ground state (20 atoms, 24 k-points, further k-points of its own for the field's response): 48 s on 16 vCPUs (AMD EPYC).", "pydefect, finite-size charge corrections, 25 runs: 2 to 3 s each on 4 vCPUs (AMD EPYC), summing to 62 s.", "Its runs, timed or not, include those on the perfect crystal, and the semilocal search for the defect's structures."]}}